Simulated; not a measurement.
{"series": "Core levels of the products of the adsorption of the monoaminosilanes on Si(100)-(2×1), with one F on each dimer atom", "what_changes": "the amino group", "about": "These values are gathered from the members' own records, and the series may have further members that aren't given here. A pair of members is compared in the methods that have both. The methods disagree on it if two put it in opposite orders, each by more than any stated margin, and it's otherwise too close to tell if one is within that margin. Signs are counted likewise. A percentage is null where the mean size is within the margin. Agreement between methods doesn't show that they're right.", "quantities": [{"quantity": "Si 2p3/2 binding energy from the clean face's vacuum level, in eV", "methods_and_checks": ["Plane-wave PAW DFT in VASP 6.6.1, as the difference of total energies with and without a core hole, corrected on a surface for the hole's periodic images. Each functional takes the same structure, which r²SCAN+rVV10 in our DFT code relaxed, mostly from a learned potential's proposal. Each element's binding energies are tied to one measured line, so the functionals' agreement on their size shows little, and it's their changes between members that test them. The runs have a frozen core, and on our test molecules r²SCAN's 2p shifts of Al, Si, P and S were on average 6 to 7% larger than all-electron PySCF's, by up to 0.6 eV, and some metals' were off by as large a share or more. A small shift whose initial- and final-state parts nearly cancel can be off by a larger one. A member with unlike atoms of an element gives the sort that its note names. Unless the quantity names an element, that atom can be of another element from one member to the next, as the one that binds comes first. Outside metals each face has its own zero, its vacuum level, so a change of binding energy between faces includes that of their potentials, and spectra wouldn't show it as it stands. Members can differ in their site and coverage, and their own records have the known errors."], "members": [{"member": "SiH3(NMe2)", "note": "2p3/2 of Si in C2H8NSi, bonded to 2 H and N, and to F of the surface; its sort is unchecked against measurements", "r²SCAN": 107.34, "HSE06": 107.42, "PBEsol": 107.19}, {"member": "SiH3(NiPr2)", "note": "2p3/2 of Si in C6H16NSi, bonded to 2 H and N, and to F of the surface; its sort is unchecked against measurements", "r²SCAN": 107.1, "HSE06": 107.18, "PBEsol": 106.95}, {"member": "SiH3(NSi2H6)", "note": "2p3/2 of Si in H8NSi3, bonded to 2 H and N, and to F of the surface; its sort is unchecked against measurements", "r²SCAN": 107.7, "HSE06": 107.76, "PBEsol": 107.53}], "agreement": {"margin": 0.1, "all methods": {"on_each_member's_sign": {"agree": 3, "disagree": 0}, "on_each_pair's_order": {"agree": 3, "disagree": 0}}, "HSE06 against r²SCAN": {"on_each_member's_sign": {"agree": 3, "disagree": 0}, "on_each_pair's_order": {"agree": 3, "disagree": 0}, "mean_difference": 0.0733, "mean_absolute_difference_as_percent_of_the_mean_size": 0.1, "mean_absolute_difference_in_changes_between_members_as_percent_of_their_mean_size": 3.3}, "PBEsol against r²SCAN": {"on_each_member's_sign": {"agree": 3, "disagree": 0}, "on_each_pair's_order": {"agree": 3, "disagree": 0}, "mean_difference": -0.157, "mean_absolute_difference_as_percent_of_the_mean_size": 0.1, "mean_absolute_difference_in_changes_between_members_as_percent_of_their_mean_size": 3.3}}}, {"quantity": "shift of the named atom's line from the free molecule's, in eV", "methods_and_checks": ["Plane-wave PAW DFT in VASP 6.6.1, as the difference of total energies with and without a core hole, corrected on a surface for the hole's periodic images. Each functional takes the same structure, which r²SCAN+rVV10 in our DFT code relaxed, mostly from a learned potential's proposal. Each element's binding energies are tied to one measured line, so the functionals' agreement on their size shows little, and it's their changes between members that test them. The runs have a frozen core, and on our test molecules r²SCAN's 2p shifts of Al, Si, P and S were on average 6 to 7% larger than all-electron PySCF's, by up to 0.6 eV, and some metals' were off by as large a share or more. A small shift whose initial- and final-state parts nearly cancel can be off by a larger one. A member with unlike atoms of an element gives the sort that its note names. Unless the quantity names an element, that atom can be of another element from one member to the next, as the one that binds comes first. Outside metals each face has its own zero, its vacuum level, so a change of binding energy between faces includes that of their potentials, and spectra wouldn't show it as it stands. Members can differ in their site and coverage, and their own records have the known errors."], "members": [{"member": "SiH3(NMe2)", "note": "2p3/2 of Si in C2H8NSi, bonded to 2 H and N, and to F of the surface; counted from free SiH3(NMe2)'s Si bonded to 3 H and N; its sort is unchecked against measurements", "r²SCAN": 0.63, "HSE06": 0.7, "PBEsol": 0.51}, {"member": "SiH3(NiPr2)", "note": "2p3/2 of Si in C6H16NSi, bonded to 2 H and N, and to F of the surface; counted from free SiH3(NiPr2)'s Si bonded to 3 H and N; its sort is unchecked against measurements", "r²SCAN": 0.69, "HSE06": 0.74, "PBEsol": 0.57}, {"member": "SiH3(NSi2H6)", "note": "2p3/2 of Si in H8NSi3, bonded to 2 H and N, and to F of the surface; counted from free SiH3(NSi2H6)'s Si bonded to 3 H and N; its sort is unchecked against measurements", "r²SCAN": 0.55, "HSE06": 0.61, "PBEsol": 0.42}], "agreement": {"margin": 0.1, "all methods": {"on_each_member's_sign": {"agree": 3, "disagree": 0}, "on_each_pair's_order": {"agree": 1, "disagree": 0, "too_close_to_tell": 2}}, "HSE06 against r²SCAN": {"on_each_member's_sign": {"agree": 3, "disagree": 0}, "on_each_pair's_order": {"agree": 1, "disagree": 0, "too_close_to_tell": 2}, "mean_difference": 0.06, "mean_absolute_difference_as_percent_of_the_mean_size": 9.6, "mean_absolute_difference_in_changes_between_members_as_percent_of_their_mean_size": null}, "PBEsol against r²SCAN": {"on_each_member's_sign": {"agree": 3, "disagree": 0}, "on_each_pair's_order": {"agree": 1, "disagree": 0, "too_close_to_tell": 2}, "mean_difference": -0.123, "mean_absolute_difference_as_percent_of_the_mean_size": 19.8, "mean_absolute_difference_in_changes_between_members_as_percent_of_their_mean_size": null}}}, {"quantity": "N 1s binding energy from the clean face's vacuum level, in eV", "methods_and_checks": ["Plane-wave PAW DFT in VASP 6.6.1, as the difference of total energies with and without a core hole, corrected on a surface for the hole's periodic images. Each functional takes the same structure, which r²SCAN+rVV10 in our DFT code relaxed, mostly from a learned potential's proposal. Each element's binding energies are tied to one measured line, so the functionals' agreement on their size shows little, and it's their changes between members that test them. The runs have a frozen core, and on our test molecules r²SCAN's 2p shifts of Al, Si, P and S were on average 6 to 7% larger than all-electron PySCF's, by up to 0.6 eV, and some metals' were off by as large a share or more. A small shift whose initial- and final-state parts nearly cancel can be off by a larger one. A member with unlike atoms of an element gives the sort that its note names. Unless the quantity names an element, that atom can be of another element from one member to the next, as the one that binds comes first. Outside metals each face has its own zero, its vacuum level, so a change of binding energy between faces includes that of their potentials, and spectra wouldn't show it as it stands. Members can differ in their site and coverage, and their own records have the known errors."], "members": [{"member": "SiH3(NMe2)", "note": "1s of N in C2H8NSi, bonded to 2 C and Si; its sort is unchecked against measurements", "r²SCAN": 404.36, "HSE06": 404.42, "PBEsol": 404.49}, {"member": "SiH3(NiPr2)", "note": "1s of N in C6H16NSi, bonded to 2 C and Si; its sort is unchecked against measurements", "r²SCAN": 403.77, "HSE06": 403.82, "PBEsol": 403.9}, {"member": "SiH3(NSi2H6)", "note": "1s of N in H8NSi3, bonded to 3 Si; its sort is unchecked against measurements", "r²SCAN": 403.69, "HSE06": 403.73, "PBEsol": 403.78}], "agreement": {"margin": 0.1, "all methods": {"on_each_member's_sign": {"agree": 3, "disagree": 0}, "on_each_pair's_order": {"agree": 2, "disagree": 0, "too_close_to_tell": 1}}, "HSE06 against r²SCAN": {"on_each_member's_sign": {"agree": 3, "disagree": 0}, "on_each_pair's_order": {"agree": 2, "disagree": 0, "too_close_to_tell": 1}, "mean_difference": 0.05, "mean_absolute_difference_as_percent_of_the_mean_size": 0.0, "mean_absolute_difference_in_changes_between_members_as_percent_of_their_mean_size": 3.0}, "PBEsol against r²SCAN": {"on_each_member's_sign": {"agree": 3, "disagree": 0}, "on_each_pair's_order": {"agree": 2, "disagree": 0, "too_close_to_tell": 1}, "mean_difference": 0.117, "mean_absolute_difference_as_percent_of_the_mean_size": 0.0, "mean_absolute_difference_in_changes_between_members_as_percent_of_their_mean_size": 6.0}}}, {"quantity": "C 1s binding energy from the clean face's vacuum level, in eV", "methods_and_checks": ["Plane-wave PAW DFT in VASP 6.6.1, as the difference of total energies with and without a core hole, corrected on a surface for the hole's periodic images. Each functional takes the same structure, which r²SCAN+rVV10 in our DFT code relaxed, mostly from a learned potential's proposal. Each element's binding energies are tied to one measured line, so the functionals' agreement on their size shows little, and it's their changes between members that test them. The runs have a frozen core, and on our test molecules r²SCAN's 2p shifts of Al, Si, P and S were on average 6 to 7% larger than all-electron PySCF's, by up to 0.6 eV, and some metals' were off by as large a share or more. A small shift whose initial- and final-state parts nearly cancel can be off by a larger one. A member with unlike atoms of an element gives the sort that its note names. Unless the quantity names an element, that atom can be of another element from one member to the next, as the one that binds comes first. Outside metals each face has its own zero, its vacuum level, so a change of binding energy between faces includes that of their potentials, and spectra wouldn't show it as it stands. Members can differ in their site and coverage, and their own records have the known errors."], "members": [{"member": "SiH3(NMe2)", "note": "1s of C in C2H8NSi, bonded to 3 H and N; its sort is unchecked against measurements", "r²SCAN": 291.41, "HSE06": 291.45, "PBEsol": 291.34}, {"member": "SiH3(NiPr2)", "note": "1s of C in C6H16NSi, bonded to H, N and 2 C; its sort is unchecked against measurements", "r²SCAN": 291.31, "HSE06": 291.38, "PBEsol": 291.33}], "agreement": {"margin": 0.1, "all methods": {"on_each_member's_sign": {"agree": 2, "disagree": 0}, "on_each_pair's_order": {"agree": 0, "disagree": 0, "too_close_to_tell": 1}}, "HSE06 against r²SCAN": {"on_each_member's_sign": {"agree": 2, "disagree": 0}, "on_each_pair's_order": {"agree": 0, "disagree": 0, "too_close_to_tell": 1}, "mean_difference": 0.055, "mean_absolute_difference_as_percent_of_the_mean_size": 0.0, "mean_absolute_difference_in_changes_between_members_as_percent_of_their_mean_size": 30.0}, "PBEsol against r²SCAN": {"on_each_member's_sign": {"agree": 2, "disagree": 0}, "on_each_pair's_order": {"agree": 0, "disagree": 0, "too_close_to_tell": 1}, "mean_difference": -0.025, "mean_absolute_difference_as_percent_of_the_mean_size": 0.0, "mean_absolute_difference_in_changes_between_members_as_percent_of_their_mean_size": 90.0}}}, {"quantity": "shift from the substrate's own line, of a surface atom that the species has changed, in eV", "methods_and_checks": ["Plane-wave PAW DFT in VASP 6.6.1, as the difference of total energies with and without a core hole, corrected on a surface for the hole's periodic images. Each functional takes the same structure, which r²SCAN+rVV10 in our DFT code relaxed, mostly from a learned potential's proposal. Each element's binding energies are tied to one measured line, so the functionals' agreement on their size shows little, and it's their changes between members that test them. The runs have a frozen core, and on our test molecules r²SCAN's 2p shifts of Al, Si, P and S were on average 6 to 7% larger than all-electron PySCF's, by up to 0.6 eV, and some metals' were off by as large a share or more. A small shift whose initial- and final-state parts nearly cancel can be off by a larger one. A member with unlike atoms of an element gives the sort that its note names. Unless the quantity names an element, that atom can be of another element from one member to the next, as the one that binds comes first. Outside metals each face has its own zero, its vacuum level, so a change of binding energy between faces includes that of their potentials, and spectra wouldn't show it as it stands. Members can differ in their site and coverage, and their own records have the known errors."], "members": [{"member": "SiH3(NMe2)", "note": "2p3/2 of surface Si bonded to H and 3 Si; its sort is unchecked against measurements", "HSE06": 0.12, "PBEsol": 0.09}, {"member": "SiH3(NiPr2)", "note": "2p3/2 of surface Si bonded to H and 3 Si; its own record has a doubt; its sort is unchecked against measurements. Its energy was slow to settle, probably as electrons drifted into a level that the hole pulls down, so every functional's value may include some or all of that transfer.", "HSE06": 0.15, "PBEsol": 0.08}, {"member": "SiH3(NSi2H6)", "note": "2p3/2 of surface Si bonded to H and 3 Si; its sort is unchecked against measurements", "r²SCAN": 0.07, "HSE06": 0.06, "PBEsol": 0.03}]}]}